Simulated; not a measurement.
{"formula": "Ag2InCl5", "space_group": "Cm", "property": "relaxed structure and formation energy", "method": {"name": "r²SCAN+rVV10", "program": "dft"}, "notes": ["The hull is built from a list of measured and predicted phases of these elements, in the same method. Most of those were relaxed by a learned potential and then loosely by DFT, which in a few left the potential's cell as it was.", "In our tests the cohesive energies of 22 transition metals missed by 0.4 eV per atom on average, and a compound carries its elements' errors in proportion.", "A label such as Cl1 counts that element's sites, in the structure's order.", "The formation energy is relative to fcc Ag, fcc In and Cl₂ molecules.", "r²SCAN+rVV10 puts Cu's and Ag's filled d levels too high, so such a compound's gap is typically 1 to 2 eV too narrow, and can close."], "caution": "Some of these results are doubtful; see the notes after them.", "values": {"formation_energy_eV_per_atom": -0.982, "energy_above_hull_meV_per_atom": 85, "cohesive_energy_eV_per_atom": 2.92, "band_gap_eV": 1.91, "gap_is_direct": true, "least_direct_gap_eV": 1.91, "density_g_per_cm3": 4.1, "volume_Å3_per_atom": 25.69, "magnetic_order": "none", "dimensions_of_bonding": 3, "is_polar": true, "nearest_neighbours_Å": {"In–Cl": 2.46, "Ag–Cl": 2.61}, "neighbours": {"Ag": "5 Cl (1 at 2.61, 2 at 2.68 and 2 at 2.77 Å) [distorted AgCl₅ square pyramid]", "In": "6 Cl (5 at 2.46 to 2.49 and 1 at 3.20 Å) [InCl₅ square pyramid]", "Cl1": "2 In at 2.49 and 3.20 Å and 2 Ag at 2.68 Å", "Cl2": "1 In at 2.49 Å and 2 Ag at 2.61 Å", "Cl3": "1 In at 2.46 Å and 2 Ag at 2.77 Å", "Cl4": "1 In at 2.47 Å and 2 Ag at 2.68 and 2.77 Å"}, "shortest_distances_of_other_pairs_Å": {"Ag–In": 3.51, "Ag–Ag": 3.83}, "lowest_mixture_of_other_formulas": [{"formula": "AgCl", "space_group": "Fm-3m", "share_of_atoms": 0.5, "formation_energy_eV_per_atom": -0.673, "structure_is_from": "the Materials Project"}, {"formula": "InCl3", "space_group": "C2/m", "share_of_atoms": 0.5, "formation_energy_eV_per_atom": -1.461, "structure_is_by_analogy": true}], "energy_above_that_mixture_meV_per_atom": 85}, "structure": {"cell": {"a": 10.445, "b": 8.67, "c": 5.688, "beta": 127.05}, "sites": [["Ag", "4b", 0, 0.2206, 0], ["In", "2a", 0.1985, 0, 0.7912], ["Cl", "2a", 0.2065, 0, 0.362], ["Cl", "2a", 0.4952, 0, 1.1638], ["Cl", "2a", 0.9115, 0, 0.5747], ["Cl", "4b", 0.2028, 0.2828, 0.8509]], "relaxed_in": "r²SCAN+rVV10", "before_relaxation": {"source": "a calculated one from the Alexandria database", "space_group": "Cm", "cell": {"a": 11.202, "b": 9.062, "c": 6.557, "beta": 123.85}, "sites": [["Ag", "4b", 0, 0.2201, 0], ["In", "2a", 0.1998, 0, 0.7781], ["Cl", "2a", 0.1056, 0, 0.3363], ["Cl", "2a", 0.4574, 0, 0.8814], ["Cl", "2a", 0.9456, 0, 0.685], ["Cl", "4b", 0.252, 0.2371, 0.9908]]}}, "notes_on_the_results": {"notes": ["DFT reaches this structure both by itself and after a learned potential has taken the relaxation's first steps. No distortion of lower symmetry was looked for, except any that an order of spins or orbitals brings, so the crystal may be unstable against one.", "The crystal's relaxation moved far from the starting structure.", "Through its 5 Cl, Ag shares a face with 1 In, edges with 1 Ag and 1 In, and corners with 3 Ag (Ag–Cl–Ag 137 to 149°) and 1 In. Through its 6 Cl, In shares faces with 2 Ag, edges with 2 Ag, and corners with 2 Ag and 2 In (In–Cl–In 177°).", "No moments survive from a start with parallel spins.", "The band gap is direct, at Γ."], "on_the_method": {"known_error": "On compounds with a large volume per atom in our tests, it missed measured formation enthalpies by 0.06 eV per atom and volumes by 1.7% on average. Its competing phases and elements may have used any of our builds. Put on one zero, their energies agreed within 0.13 meV per atom in nine of ten, but about one magnetic run in fifty ended in another state."}}, "run_times": {"relaxation_and_ground_state": ["The learned potential PET-MAD, first guess at the structure, which DFT may not use (8 atoms): 13 s on 4 vCPUs (AMD EPYC).", "r²SCAN+rVV10 single point, 3 runs (8 atoms): from 13 s (180 k-points) to 19 s (45 k-points, spin-polarised) on 4 vCPUs (Intel Xeon), summing to 46 s.", "r²SCAN+rVV10 relaxation, 3 runs (8 atoms): from 9 s (32 k-points, 2 steps) to 32 s (45 k-points, 7 steps) on 4 vCPUs (Intel Xeon), summing to 57 s.", "r²SCAN+rVV10 single point with band energies (8 atoms, 45 k-points, bands at 105 k-points): 5 s on 16 vCPUs (AMD EPYC).", "r²SCAN+rVV10 single point with band energies (8 atoms, 45 k-points, bands at 5 k-points): 9 s on 4 vCPUs (Intel Xeon).", "Together these used 9.7 vCPU-minutes."]}}